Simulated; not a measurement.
{"formula": "In4Se3", "space_group": "Pnnm", "property": "relaxed structure and ground state", "method": {"name": "RPBE", "program": "dft", "in_general": "The crystal is relaxed with density functional theory in a plane-wave PAW code, using RPBE, a GGA functional, with spin. DFT starts from a learned potential's guess (PET-MAD or PET-OMat) where that lies near the starting structure, and from the starting structure too where the guess goes far. A few collinear magnetic orders are tried wherever a moment survives, and the relaxation keeps the starting symmetry unless such an order lowers it. All this is at 0 K, for perfectly ordered crystals, without zero-point energy, spin–orbit coupling, a Hubbard U or long-range dispersion forces."}, "values": {"volume_Å3_per_atom": 32.25, "density_g_per_cm3": 5.12, "formation_energy_eV_per_atom": -0.412, "band_gap_eV": 0.44, "least_direct_gap_eV": 0.44, "magnetic_order": "none"}, "structure": {"cell": {"a": 12.84, "b": 16.789, "c": 4.189}, "sites": [["In", "4g", 0.0415, 0.1987, 0], ["In", "4g", 0.1196, 0.4285, 0], ["In", "4g", 0.1482, 0.0499, 0], ["In", "4g", 0.1513, 0.7105, 0], ["Se", "4g", 0.3489, 0.4494, 0], ["Se", "4g", 0.3525, 0.1046, 0], ["Se", "4g", 0.3468, 0.7753, 0]], "relaxed_in": "RPBE", "starting_structure": "a calculated one from the Materials Project", "before_relaxation": {"space_group": "Pnnm", "cell": {"a": 12.485, "b": 15.579, "c": 4.115}, "sites": [["In", "4g", 0.0263, 0.188, 0], ["In", "4g", 0.1069, 0.4247, 0], ["In", "4g", 0.1439, 0.0361, 0], ["In", "4g", 0.1603, 0.7108, 0], ["Se", "4g", 0.343, 0.4293, 0], ["Se", "4g", 0.3472, 0.0988, 0], ["Se", "4g", 0.3599, 0.7705, 0]]}}, "notes_on_the_results": {"notes": ["Relaxed In₄Se₃: space group Pnnm, 28 atoms in the primitive cell, 32.25 Å³ per atom, 5.12 g/cm³", "Neighbours: In1 has 2 Se at 2.85 Å and 2 In at 2.85 and 2.91 Å [2 more Se at 4.08 Å]. In2 has 3 Se (1 at 2.97 and 2 at 3.35 Å) [InSe₃, with angles of 78 and 88°; 2 more Se at 3.64 Å]. In3 and In4 have 3 Se at 2.69 to 2.78 Å and 1 In at 2.85 to 2.91 Å [InSe₃, with angles of 99, 101, 102 and 106°]. Se1 and Se2 have 3 In at 2.69 to 2.97 Å. Se3 has 5 In (1 at 2.74, 2 at 2.85 and 2 at 3.35 Å).", "Formation energy: −0.412 eV per atom, from tetragonal In (space group I4/mmm) and trigonal Se (space group P3_121).", "Magnetism: no moments survive from a start with parallel spins.", "Band gap (RPBE): 0.44 eV, direct, at Γ."]}, "run_times": {"this_calculation": ["RPBE single point (28 atoms, 12 k-points, spin-polarised): 49 s on 4 vCPUs (AMD EPYC).", "RPBE relaxation, 3 runs (28 atoms): from 13 s (24 k-points, 2 steps) to 2.2 min (24 k-points, 12 steps) on 16 vCPUs (AMD EPYC), summing to 2.7 min.", "RPBE single point with band energies (28 atoms, 24 k-points, bands at 70 k-points): 36 s on 16 vCPUs (AMD EPYC).", "RPBE single point with band energies (28 atoms, 24 k-points, bands at 4 k-points): 21 s on 4 vCPUs (AMD EPYC).", "Together these used 57 vCPU-minutes."]}}